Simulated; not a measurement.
{"formula": "Cu2BeSnSe4", "space_group": "I-4", "property": "point defect", "of": {"defect": "Se vacancy"}, "method": {"name": "DD-RSH-CAM supercell at one k-point, with the atoms held where r²SCAN left them after a search in PBEsol, and corrected for its size", "program": "VASP 6.6.1, with our DFT code for the band gap and the permittivities, and pydefect 0.10.1 for the correction", "known_error": "Seven anion vacancies' levels were 0.2 eV from measured ones on average."}, "notes": ["Those differ slightly, which adds to the error of any difference between the runs, and can by itself fail a check.", "The remaining notes are on the crystal's structure and ground state.", "r²SCAN puts Cu's and Ag's filled d levels too high, so such a compound's gap is typically 0.6 to 1.1 eV too narrow, and can close."], "caution": "Some of these results are doubtful; see the notes after them.", "values": {"host_band_gap_eV": 1.53, "stable_charges": [0], "further_charges_may_be_stable": true, "transition_levels": []}, "structure": {"cell": {"a": 5.593, "c": 11.016}, "sites": [["Cu", "2a", 0, 0, 0], ["Cu", "2c", 0, 0.5, 0.25], ["Be", "2b", 0, 0, 0.5], ["Sn", "2d", 0, 0.5, 0.75], ["Se", "8g", 0.224, 0.2507, 0.3871]], "relaxed_in": "r²SCAN", "starting_structure": "a calculated one, made by putting other elements into a structure from the Materials Project or the Crystallography Open Database and relaxing it with the learned potential PET-OMat"}, "ground_state": {"method": "r²SCAN", "program": "our DFT code", "energy_above_hull_meV_per_atom": 18, "magnetic_order": "none"}, "notes_on_the_results": {"notes": ["Charges from +2 to 0 were calculated, in a supercell of 48 atoms whose images lie 10.4 Å apart. There, at one mean-value k-point, away from Γ, VASP relaxed six defect structures with PBEsol, and then, with r²SCAN, the best at each charge that the defect held. A relaxation stops, often at its first step in the second functional, once it is predicted to gain under 4 meV more in the first or 8 meV in the second, and that gain is counted. One that runs out of steps may have up to 50 meV left. The size correction (after Kumagai and Oba) uses a static permittivity of 11.9 to 12.5 by axis, from our DFT code's perturbation theory with r²SCAN. That functional gives this crystal a direct gap of only 0.48 eV, so the permittivity is a rough one, from a coarse k-mesh that avoids the points of high symmetry.", "VASP then ran DD-RSH-CAM on one of the defect's structures and on the perfect cell, with the atoms held. Those are the states that were stable in r²SCAN or might become so, and the hybrid hasn't tested any other charge. The valence-band top is the perfect cell's highest level, moved by r²SCAN's step from its k-point to the true top, and the gap of 1.5 eV is DD-RSH-CAM's by our DFT code. These values leave out spin–orbit coupling, which narrows the ground state's gap by 0.03 eV. DD-RSH-CAM's share of exact exchange falls from 100% at short range to 9% at long range, which is the inverse of the crystal's electronic permittivity, and is half way between at 0.4 Å. In our tests DD-RSH-CAM gives Cu₂O its measured gap, but makes those of CuCl, CuBr and CuI 0.5 to 0.8 eV too wide.", "The defect is neutral at every Fermi level, with no level found in the gap. No positive state was found to be stable in the gap. No negative state was found to be stable in the gap.", "Counting from the valence-band top, the study from r²SCAN's energies, in HSE06's gap of 1.2 eV, has no level in the gap.", "At a charge of 0, its nearest Be (at first 2.25 Å away) moves about 0.55 Å outwards, its 2 nearest Cu (at first 2.42 Å away) move about 0.5 Å outwards, and its nearest Sn (at first 2.57 Å away) moves about 0.6 Å inwards.", "No run was made at a negative charge, since the search stops where PBEsol shows no level of the defect's own for more electrons, so such a state isn't ruled out."]}, "run_times": {"this_property": ["Our DFT code, r²SCAN DFPT permittivity and Born charges with their ground state (8 atoms, 245 k-points, further k-points of its own for the field's response): 88 s on 16 vCPUs (AMD EPYC).", "Our DFT code, RPA@r²SCAN dielectric matrix at one q-point with its ground state (8 atoms, 4 k-points, 719 empty bands, 150 eV screening cutoff): 12 s on 16 vCPUs (AMD EPYC).", "Our DFT code, DD-RSH-CAM single point (8 atoms, 5×5×5 k-mesh): 77 s on 16 vCPUs (Intel Xeon).", "Our DFT code, DD-RSH-CAM's screened stand-in single point with band energies (8 atoms, 5×5×5 k-mesh, bands at 1 k-point): 88 s on 16 vCPUs (AMD EPYC).", "Our DFT code, r²SCAN single point (8 atoms, 4×4×4 k-mesh): 7 s on 4 vCPUs (AMD EPYC).", "Our DFT code, HSE06 single point with band energies (8 atoms, 5×5×5 k-mesh, bands at 1 k-point): 70 s on 16 vCPUs (AMD EPYC).", "Our DFT code, r²SCAN single point with band energies (8 atoms, 128 k-points, bands at 4 k-points): 10 s on 4 vCPUs (AMD EPYC).", "Our DFT code, r²SCAN DFPT permittivity and Born charges with their ground state (8 atoms, 4×4×4 k-mesh): 12 min on 4 vCPUs (AMD EPYC).", "Our DFT code, r²SCAN DFPT Γ-point phonons with their ground state (8 atoms, 4×4×4 k-mesh): 11 min on 16 vCPUs (AMD EPYC).", "pydefect, finite-size charge corrections, 3 runs: 2 s each on 4 vCPUs (AMD EPYC), summing to 6 s.", "Its runs, timed or not, include those on the perfect crystal, and the semilocal search for the defect's structures."]}}